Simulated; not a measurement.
{"formula": "Bi14Mo5O36", "space_group": "C2", "property": "point defect", "of": {"defect": "O vacancy", "site": ["O", "4c", 0.1181, 0.7768, 0.0165]}, "method": {"name": "HSE06 supercell at one k-point, with the atoms held where r²SCAN left them after a search in PBEsol, and corrected for its size, with a higher spin's energy counted from its closed shell's by a second code", "program": "VASP 6.6.1, with our DFT code for the band gap and the permittivities, our DFT code for the energy of a higher spin against its closed shell, and pydefect 0.10.1 for the correction", "known_error": "Seven anion vacancies' levels were 0.5 eV from measured ones on average. None of those checks against measurement had a state whose energy was counted from its closed shell's by a second code, as one is here."}, "notes": ["In such a compound of Bi and Mo, HSE06's gap may be too wide as well as too narrow, and the levels' depths err with it."], "caution": "Some of these results are doubtful; see the notes after them.", "structure": {"cell": {"a": 34.482, "b": 5.665, "c": 8.664, "beta": 99.48}, "sites": [["Bi", "4c", 0.0263, 0, 0.327], ["Bi", "4c", 0.0518, 0.5, 0.6067], ["Bi", "4c", 0.1049, 0.4772, 0.2676], ["Bi", "4c", 0.1301, 0.9735, 0.557], ["Bi", "4c", 0.1805, 0.0077, 0.2252], ["Bi", "4c", 0.2101, 0.5616, 0.5322], ["Bi", "4c", 0.2414, 0.0032, 0.8111], ["Mo", "2a", 0, 0.4906, 0], ["Mo", "4c", 0.0813, 0.9862, 0.94], ["Mo", "4c", 0.1611, 0.5157, 0.9007], ["O", "2b", 0, 0.2136, 0.5], ["O", "2b", 0, 0.7106, 0.5], ["O", "4c", 0.0137, 0.3199, 0.8451], ["O", "4c", 0.0393, 0.6707, 0.0896], ["O", "4c", 0.0451, 0.8552, 0.7942], ["O", "4c", 0.0683, 0.1389, 0.1049], ["O", "4c", 0.0733, 0.2666, 0.4287], ["O", "4c", 0.0764, 0.7555, 0.4466], ["O", "4c", 0.1052, 0.1895, 0.8351], ["O", "4c", 0.1181, 0.7768, 0.0165], ["O", "4c", 0.1282, 0.6139, 0.7291], ["O", "4c", 0.1497, 0.2128, 0.3777], ["O", "4c", 0.1525, 0.7272, 0.3924], ["O", "4c", 0.1559, 0.3711, 0.0839], ["O", "4c", 0.1918, 0.3157, 0.819], ["O", "4c", 0.195, 0.7467, 0.9577], ["O", "4c", 0.198, 0.9095, 0.6251], ["O", "4c", 0.2317, 0.7313, 0.3422], ["O", "4c", 0.2329, 0.2142, 0.3064]], "relaxed_in": "r²SCAN", "starting_structure": "a calculated one from the Materials Project"}, "values": {"host_band_gap_eV": 3.64, "stable_charges": [2, 1, 0], "further_charges_may_be_stable": true, "transition_levels": [{"charges": "+2/+1", "above_valence_band_eV": 2.71, "below_conduction_band_eV": 0.92}, {"charges": "+1/0", "above_valence_band_eV": 3.04, "below_conduction_band_eV": 0.6}]}, "ground_state": {"method": "r²SCAN", "program": "our DFT code", "energy_above_hull_meV_per_atom": 1, "magnetic_order": "none"}, "notes_on_the_results": {"notes": ["Charges from +2 to 0 were calculated, in a supercell of 110 atoms whose images lie 10.4 Å apart. There, at one mean-value k-point, away from Γ, VASP relaxed eight defect structures with PBEsol, and then, with r²SCAN, the best at each charge that the defect held. A relaxation stops, often at its first step in the second functional, once it is predicted to gain under 4 meV more in the first or 8 meV in the second, and that gain is counted. One that runs out of steps may have up to 50 meV left. The size correction (after Kumagai and Oba) uses a static permittivity of 28 to 43 by axis. Of three sites it is on the one that is lowest at a charge of +2, by 0.07 and 0.65 eV in PBEsol. Its other charges were started only there, and on another site its levels may differ. Of the 19 sites that O has, only three were calculated.", "VASP then ran HSE06 on three of the defect's structures and on the perfect cell, with the atoms held. Those are the states that were stable in r²SCAN or might become so, and the hybrid hasn't tested any other charge. The valence-band top is the perfect cell's highest level, moved by r²SCAN's step from its k-point to the true top, and the gap of 3.6 eV is HSE06's by our DFT code. These values leave out spin–orbit coupling, which narrows the ground state's gap by 0.10 eV.", "As the Fermi level rises through the gap, the defect's charge goes from +2 to +1, then 0. (+2/+1) lies 2.71 eV above the valence-band top and 0.92 eV below the conduction-band bottom. (+1/0) lies 3.04 eV above the valence-band top and 0.60 eV below the conduction-band bottom. No negative state was found to be stable in the gap.", "At a charge of +2, one O atom nearby moves 1.7 Å, to lie between two empty sites, and then has 2 Mo at 1.86 to 1.98 Å, while 3 other O atoms move 0.9 to 1.1 Å. At a charge of +1, with one unpaired electron and 72% of the atoms' spin on two Mo, one O atom nearby moves 2.1 Å, into the empty site (so that the vacancy is then on that atom's site), and then has 2 Mo at 1.86 to 1.96 Å, while one other O atom moves 1.6 Å. At a charge of 0, with two unpaired electrons and 74% of the atoms' spin on two Mo, one O atom nearby moves 2.0 Å, to lie between two empty sites, and then has 2 Mo at 1.87 to 1.97 Å, while one other O atom moves 1.1 Å.", "Where a closed shell's last filled and first empty orbitals lay close in energy and were at least partly localised, our DFT code relaxed it in r²SCAN both without spin and as a triplet. For the charge of 0, where they lay 0.49 eV apart, the triplet was then relaxed in VASP too, and there it lies 0.06 eV lower than the closed shell, and so takes its place. So the spin at 0 is unsure in r²SCAN. Our DFT code then ran HSE06 on both spins, each held at its own structure in r²SCAN. The higher spin's energy is VASP's for the closed shell plus our DFT code's difference, and its atoms' spins are our DFT code's, by Hirshfeld's partition. In HSE06 the triplet at 0 is 0.30 eV lower than the closed shell, and takes its place. No state with opposed spins and no net moment was sought.", "At a charge of +1, HSE06 leaves a force of 0.9 eV/Å, net of any in the perfect cell, on an atom, so that state might gain up to some tenths of an eV by relaxing.", "No run was made at a negative charge, since the search stops where PBEsol shows no level of the defect's own for more electrons, so such a state isn't ruled out.", "Each charge's spin was chosen in PBEsol, unless a triplet was run as above, and at a k-point that splits degenerate levels, so a higher one may be the true one. At a charge of +1 the vacancy has moved from the site that is named to a neighbouring one, which may be of another kind. Only the nearest neighbours are listed, so longer bonds may be left out.", "The remaining notes are on the crystal's structure and ground state.", "Without spin–orbit coupling, a wide gap in r²SCAN of an oxide of Bi is typically within about 10% of the measured edge of absorption."]}, "run_times": {"this_property": ["Our DFT code, r²SCAN single point (55 atoms, 60 k-points): 52 s on 16 vCPUs (AMD EPYC).", "Our DFT code, HSE06 single point with band energies (55 atoms, 15 k-points, bands at 6 k-points): 11 min on 32 vCPUs (AMD EPYC).", "Our DFT code, r²SCAN single point with band energies (55 atoms, 25 k-points, bands at 4 k-points): 28 s on 16 vCPUs (AMD EPYC).", "Our DFT code, r²SCAN DFPT Γ-point phonons, permittivity and Born charges with their ground state (55 atoms, 25 k-points, further k-points of its own for the field's response): 16 min on 16 vCPUs (AMD EPYC).", "pydefect, finite-size charge corrections, 10 runs: 2 to 4 s each on 4 vCPUs (AMD EPYC), summing to 29 s.", "Our DFT code, r²SCAN relaxation of a supercell's atoms, to compare its spins (109 atoms, 1 k-point, 12 steps): 13 min on 4 vCPUs (Intel Xeon).", "Our DFT code, r²SCAN relaxation of a supercell's atoms, to compare its spins (109 atoms, 1 k-point, spin-polarised, 19 steps): 12 min on 16 vCPUs (Intel Xeon).", "Our DFT code, HSE06 single point of a supercell, to compare its spins, 2 runs (109 atoms, 1 k-point): 7.4 min and 18 min (spin-polarised) on 4 vCPUs (Intel Xeon).", "Its runs, timed or not, include those on the perfect crystal, and the semilocal search for the defect's structures."]}}